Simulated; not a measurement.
{"formula": "TiNiSb", "space_group": "F-43m", "property": "magnetocrystalline anisotropy and orbital moments", "method": {"name": "r²SCAN with spin–orbit coupling, in the projected form, by second variation, summed by tetrahedra", "program": "dft", "known_error": "On 20 ferromagnetic metals in our tests, given their measured structures and orders, it had the measured easy direction for 16 and the anisotropy constant within a factor of two for 10, but another order can reverse its sign. r²SCAN has no unique form for spins that can tilt. On 60 random magnets with small cells, in the DFT code but with smearing, older PAW data and coarser k-meshes, the spin–orbit part in its multicollinear form, which we trust less, differed from the projected form's by a median of 21%, and had the other sign for 6. In the projected form, second variation came within 10% of self-consistent runs for 56 of the 58 of those that had both."}, "notes": ["In the calculated order, spins are opposed in half of the Ti–Ti pairs at 4.18 Å and in all at 5.92 Å. The real crystal's pattern can be another.", "The anisotropy is for 0 K, and includes the dipolar energy. We haven't tested the orbital moments against measurements."], "caution": "The crystal's structure or ground state is in some doubt; see the notes after the results.", "values": {"anisotropy_constant_MJ_per_m3": -0.12, "anisotropy_energy_meV_per_magnetic_atom": -0.038, "easy_plane_at_right_angles_to": "[1 −1 1]", "direction_is_clear_of_the_k_point_error": true, "orbital_moments_μB": {"spins along [1 −1 1]": {"Ti": -0.004, "Ni": 0.003}, "spins along [110]": {"Ti": -0.002, "Ni": 0.002}}}, "structure": {"cell": {"a": 5.917}, "sites": [["Ti", "4a", 0, 0, 0], ["Ni", "4c", 0.25, 0.25, 0.25], ["Sb", "4b", 0.5, 0.5, 0.5]], "relaxed_in": "r²SCAN", "starting_structure": "a measured one from the Crystallography Open Database"}, "ground_state": {"method": "r²SCAN", "program": "dft", "energy_above_hull_meV_per_atom": 52, "magnetic_order": "antiferromagnetic"}, "notes_on_the_results": {"notes": ["Spin–orbit coupling is added to the collinear state by second variation. In r²SCAN the spin moments within atomic spheres are Ti ±0.46 μB.", "The spins lie in the plane at right angles to [1 −1 1]. Along [1 −1 1] they cost 0.0381 meV per magnetic atom more, so K = −0.118 MJ/m³, to within about 0.014 from the k-points and how they are summed. The order has less symmetry than the crystal, and this is for the domain whose spins are reversed by the shortest step along [101] and kept by that along [011].", "In meV per magnetic atom, the energy along [110] less that along [1 −1 1] is made of −0.0274 from spin–orbit coupling in second variation with smearing, −0.0092 from removing the smearing and −0.0015 from the dipolar fields between the atoms (without a sample's shape). Half the change in each element's spin–orbit energy is Ti +0.0148, Ni −0.0238, Sb −0.0174. That splits what two elements cause together equally between them, and would add up to the first part if second order were exact.", "Orbital moments are means over a site's atoms, projected on orthogonalised (Löwdin) atomic orbitals, in second variation, and positive where parallel to the atom's spin.", "The dipolar part is summed over the spin density of the run without spin–orbit coupling. It leaves out each atom's field on itself, taking an atom to be all the points that lie nearest to it. With touching spheres as the atoms, it would be −0.0012 meV per magnetic atom, in place of −0.0015.", "In its projected form, r²SCAN sees the spin density only along the direction that is being tested, so a tilt of the spins away from that direction has no exchange field.", "The finest k-mesh has 3,136 points. The directions' energies are summed on it by tetrahedra, which have no smearing but converge more slowly with the k-mesh. The density, the spin and orbital moments and the elements' shares have a Gaussian smearing of 0.1 eV. The PAW data and the cutoff, of 528 eV, are the defaults of the DFT code.", "The remaining notes are on the crystal's structure and ground state.", "Learned potentials relaxed some other structures of this formula and put them higher, and DFT didn't calculate them, so one may still be lower.", "DFT often gives a metal weak moments that the real one lacks, so this one's may not be real."]}, "run_times": {"this_property": ["r²SCAN single point (6 atoms, 392 k-points, spin-polarised): 32 s on 4 vCPUs (Intel Xeon).", "NumPy and SciPy, dipolar sum over the spin density: 6 s on 4 vCPUs (Intel Xeon).", "r²SCAN single point with force-theorem magnetic anisotropy, continued from the converged state, 2 runs (6 atoms, 392 k-points, spin-polarised): 89 s and 5.9 min (3,136-point k-mesh for the non-self-consistent bands) on 4 vCPUs (Intel Xeon).", "Together these used 32 vCPU-minutes."]}}